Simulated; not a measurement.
{"formula": "RbK3(SeO3)2", "space_group": "P-3", "property": "electric field gradients and quadrupole couplings", "method": {"name": "r²SCAN", "program": "dft", "known_error": "In our tests on 74 crystals, 83 quadrupole couplings of various elements lay typically 10% from the measured ones, and within 25% four times in five, though small ones can be far off."}, "notes": ["The gradients are for atoms at rest. Vzz is the tensor's principal value of largest size. A coupling is the size of eQVzz/h, for the isotope's tabulated quadrupole moment Q (Stone, IAEA, INDC(NDS)-0833, 2021). A site's number counts its element's sites in the structure's order.", "The remaining notes are on the crystal's structure and ground state.", "The gap in r²SCAN is typically 20 to 30% too narrow, by our tests."], "structure": {"cell": {"a": 6.193, "c": 7.2}, "sites": [["Rb", "1a", 0, 0, 0], ["K", "1b", 0, 0, 0.5], ["K", "2d", "1/3", "2/3", 0.3639], ["Se", "2d", "1/3", "2/3", 0.8223], ["O", "6g", 0.1292, 0.3915, 0.7212]], "relaxed_in": "r²SCAN", "starting_structure": "a calculated one, made by putting other elements into a structure from the Materials Project or the Crystallography Open Database and relaxing it with the learned potential PET-OMat"}, "values": {"sites": {"Rb": {"Vzz_1e21_V_per_m2": -4.08, "asymmetry": 0.0, "isotope": "87Rb", "quadrupole_coupling_size_MHz": 13.2, "highest_NQR_line_MHz": 6.58}, "K1": {"Vzz_1e21_V_per_m2": -0.026, "asymmetry": 0.0, "Vzz_axis": "along c", "isotope": "39K", "quadrupole_coupling_size_MHz": 0.037, "highest_NQR_line_MHz": 0.019}, "K2": {"Vzz_1e21_V_per_m2": 0.97, "asymmetry": 0.0, "Vzz_axis": "along c", "isotope": "39K", "quadrupole_coupling_size_MHz": 1.41, "highest_NQR_line_MHz": 0.707}, "Se": {"Vzz_1e21_V_per_m2": -32.8, "asymmetry": 0.0}, "O": {"Vzz_1e21_V_per_m2": 13.6, "asymmetry": 0.06, "isotope": "17O", "quadrupole_coupling_size_MHz": 8.4, "highest_NQR_line_MHz": 2.52}}}, "ground_state": {"method": "r²SCAN", "program": "dft", "energy_above_hull_meV_per_atom": 11, "magnetic_order": "none"}, "run_times": {"this_property": ["r²SCAN single point with electric field gradients (12 atoms, 180 k-points): 17 s on 4 vCPUs (Intel Xeon)."]}}